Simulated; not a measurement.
{"formula": "Ba2Ag2NpS5", "space_group": "C2/m", "property": "lattice thermal conductivity", "of": {"temperature_K": 300}, "method": {"name": "the phonons' Boltzmann equation with three-phonon, four-phonon and isotope scattering but none by spins, and wave-like tunnelling between branches, on forces from r²SCAN+rVV10", "program": "The DFT code, phono3py 4.13 and FourPhonon 1.3, with our own scripts for the force constants", "known_error": "In our test of r²SCAN near 300 K on 44 crystals that are bonded in three dimensions, it lay typically 13% above single crystals' measured values and 50% above polycrystals', and one in ten was off by a factor of 2. None of those was a metal or a magnet, or held hydrogen."}, "notes": ["The crystal is taken as perfectly ordered, and any mixing of its elements on one kind of site, as in a solid solution, would usually lower the conductivity, and greatly if their masses differ widely.", "The conductivity is a mean over directions, for the perfect lattice as it is at 0 K, whether or not that survives to this temperature.", "The force constants were fitted to the forces in 142 randomly displaced supercells, with Born charges found by perturbation theory with PBEsol+U, on the crystal as relaxed in that, with a U of 4 eV on Np.", "The forces are those of the ferromagnetic state that was calculated, at 0 K. Heat that the spins carry is left out, and so is their scattering of phonons. That scattering would lower the lattice's part, above all where the spins are disordered. In our test at 300 K, MnF₂, MnO and MnTe, and NiO and Fe₂O₃ with a U, came out at 0.7 to 1.4 times their measured conductivities, but Cr₂O₃ at 3.4 times.", "The strongest bonds set the cubic forces' share, which says little of a loosely held atom.", "The carriers' medians are weighted by the heat that each mode carries, and that of the free path needn't be the product of the other two. These medians follow whichever modes still carry the heat, so more scattering can raise them.", "The carriers' speed along a direction is only its part that way, and the figures that name no direction are of the mean.", "Branches are counted from the lowest at each wavevector.", "The phonons' mesh has 1,050 wavevectors, and a listed mode's share of the heat is that of all its equivalent wavevectors together. The modes nearest Γ also stand for the longer waves that the mesh misses, so their shares, and those of the lowest frequencies, depend on the mesh.", "Tunnelling between branches is in the conductivity, and is left out of the shares of the heat and of the medians.", "The heat capacity and the diffusivity too are the vibrations' alone.", "Np is taken as one isotope, and the defects that radioactive decay leaves in a real crystal, which lower its conductivity, are left out.", "Wavevectors q are in the reciprocal axes of the conventional cell.", "The vibrations are calculated without spin–orbit coupling, which can shift them with such heavy atoms.", "We haven't tested the vibrations of any compound of Np, Pu, Am or Cm against measurement.", "The remaining notes are on the crystal's structure and ground state.", "A partly filled 5f shell has several states in r²SCAN, and a calculation can end in one that is up to 0.1 eV per atom above the lowest, with another gap and another ranking of the magnetic orders.", "The ground state's moments on neptunium are the spins alone, without the orbital moments that spin–orbit coupling brings. The real moments on neptunium, and their order, may be quite different, or they may vanish.", "r²SCAN puts the filled 5f levels of neptunium too high and the empty ones too low, so the real gap may be much wider than r²SCAN's.", "r²SCAN+rVV10 can choose the wrong magnetic order, or give one to a crystal that really has none."], "caution": "The crystal's structure or ground state is in some doubt; see the notes after the results.", "values": {"conductivity_W_per_m_K": 1.6, "conductivity_by_axis_W_per_m_K": {"a": 1.4, "b": 2.3, "c": 1.1}, "principal_conductivities_W_per_m_K": [1.0, 1.4, 2.3], "isotopically_pure_conductivity_W_per_m_K": 1.6, "conductivity_in_100_nm_grains_W_per_m_K": 1.1, "conductivity_by_axis_within_one_100_nm_grain_W_per_m_K": {"a": 0.97, "b": 1.8, "c": 0.72}, "frequency_below_which_heat_is_carried_in_100_nm_grains_cm-1": {"50%": 41, "90%": 95}, "percent_of_heat_by_the_lowest_three_branches_in_100_nm_grains": 60, "lattice_thermal_diffusivity_mm2_per_s": 1.0, "isochoric_heat_capacity_MJ_per_m3_K": 1.56, "heat_carriers": {"median_free_path_nm": 23, "median_speed_km_per_s": 1.7, "median_lifetime_ps": 13, "percent_of_heat_capacity_that_carries_half_the_heat": 0.85}, "heat_carriers_along_the_best_direction": {"median_speed_km_per_s": 1.4, "median_lifetime_ps": 8.2, "percent_of_heat_capacity_that_carries_half_the_heat": 1.2}, "heat_carriers_along_the_worst_direction": {"median_speed_km_per_s": 1.3, "median_lifetime_ps": 22, "percent_of_heat_capacity_that_carries_half_the_heat": 0.2}, "frequency_below_which_heat_is_carried_cm-1": {"50%": 32, "90%": 88}, "percent_of_heat_by_frequency_cm-1": {"0 to 20": 23, "20 to 40": 38, "40 to 60": 14, "60 to 80": 9, "80 to 100": 9, "100 to 120": 2, "over 120": 3}, "percent_of_heat_by_branch": {"1": 23, "2": 24, "3": 23, "4": 3, "5": 3, "6": 1, "7 to 30": 22}, "modes_that_carry_the_most_heat": [{"branch": 3, "at": "q = (0, 1/15, 0)", "equivalent_wavevectors": 2, "frequency_cm-1": 23, "speed_km_per_s": 4.2, "lifetime_ps": 45, "percent_of_heat": 3.4}, {"branch": 3, "at": "q = (0, 0, 1/7)", "equivalent_wavevectors": 2, "frequency_cm-1": 18, "speed_km_per_s": 3.2, "lifetime_ps": 64, "percent_of_heat": 2.6}, {"branch": 3, "at": "q = (1/5, 0, −1/7)", "equivalent_wavevectors": 2, "frequency_cm-1": 21, "speed_km_per_s": 3.6, "lifetime_ps": 47, "percent_of_heat": 2.5}, {"branch": 3, "at": "q = (1/5, 0, 0)", "equivalent_wavevectors": 2, "frequency_cm-1": 20, "speed_km_per_s": 3.4, "lifetime_ps": 44, "percent_of_heat": 2.1}, {"branch": 3, "at": "q = (0, 1/15, 1/7)", "equivalent_wavevectors": 4, "frequency_cm-1": 28, "speed_km_per_s": 3.6, "lifetime_ps": 20, "percent_of_heat": 1.9}, {"branch": 3, "at": "q = (1/5, 1/15, −1/7)", "equivalent_wavevectors": 4, "frequency_cm-1": 30, "speed_km_per_s": 3.8, "lifetime_ps": 17, "percent_of_heat": 1.7}, {"branch": 2, "at": "q = (1/5, 1/15, −1/7)", "equivalent_wavevectors": 4, "frequency_cm-1": 16, "speed_km_per_s": 2.0, "lifetime_ps": 61, "percent_of_heat": 1.7}, {"branch": 2, "at": "q = (1/5, 1/15, 0)", "equivalent_wavevectors": 4, "frequency_cm-1": 17, "speed_km_per_s": 2.1, "lifetime_ps": 51, "percent_of_heat": 1.6}], "heat_capacity_weighted_anharmonic_linewidth_percent_of_frequency": 3.4, "cubic_forces_at_classical_thermal_displacements_percent_of_harmonic": 21, "four_phonon_percent_of_heat_carrying_phonons_scattering": 12, "tunnelling_percent_of_conductivity": 8}, "structure": {"cell": {"a": 13.854, "b": 4.179, "c": 9.883, "beta": 118.88}, "sites": [["Ag", "4i", 0.422, 0, 0.6811], ["Ba", "4i", 0.1672, 0, 0.7224], ["Np", "2a", 0, 0, 0], ["S", "2d", 0, 0.5, 0.5], ["S", "4i", 0.1663, 0, 0.2896], ["S", "4i", 0.3911, 0, 0.0565]], "relaxed_in": "r²SCAN+rVV10", "starting_structure": "a guess, made by putting other elements into another crystal's structure, and relaxing or resizing it with learned potentials"}, "ground_state": {"method": "r²SCAN+rVV10", "program": "dft", "energy_above_hull_meV_per_atom": 0, "magnetic_order": "ferromagnetic", "kind_of_order_is_decided_in_this_method": false}, "notes_on_the_results": {"notes": ["The direction of the lowest principal value lies 8° from the normal to a and b.", "The conductivity would be 14% higher without four-phonon scattering, and 2% lower in the relaxation-time approximation.", "Our own correction for the longest sound waves, which phono3py's mesh samples poorly, gives 12% of the conductivity.", "The grains' walls are taken to scatter every phonon. The conductivity in grains includes 0.12 W/(m K) of tunnelling, which was calculated again with the walls' scattering added to the modes' widths. The values by axis within one grain include tunnelling.", "Tunnelling isn't calculated again for the mean values without four-phonon scattering and with one isotope of each element, but is held at 0.12 W/(m K).", "By the fitted force constants, the lowest optical mode at Γ is 46 cm⁻¹, with 61% of its kinetic energy on Ag and 33% on Ba; and the lowest mode of the waves that double the cell, at q = (0, 0, 1/2), is 29 cm⁻¹, moving the atoms mostly along a, with 33% of its kinetic energy on Ba, 29% on Np, 24% on Ag and 13% on S. Under 40 cm⁻¹ the fit can be off by tens of cm⁻¹, and can hide a weak instability. A mode can be low because its atoms are heavy, so these shares needn't show which atom is held most loosely.", "A separate calculation of its harmonic spectrum, by frozen waves, found no imaginary mode at its own wavevectors.", "The remaining notes are on the crystal's structure and ground state.", "The magnetic order is undecided, since the lowest states are too close to rank with confidence.", "The magnetic order is in doubt, since the runs that ranked the orders may have filled the orbitals differently."]}, "run_times": {"this_property": ["Drawing of randomly displaced supercells: 2 s on 4 vCPUs (Intel Xeon).", "r²SCAN+rVV10 single point, 130 runs (spin-polarised): from 98 s (30 atoms, 12 k-points) to 38 min (50 atoms, 6 k-points) on 16 vCPUs, summing to 25 h.", "r²SCAN+rVV10 single point, 16 runs (50 atoms, spin-polarised): from 7.0 min (2×2×2 k-mesh) to 34 min (24 k-points) on 32 vCPUs, summing to 4.9 h.", "PBEsol+U single point, 6 runs (10 atoms, spin-polarised): from 30 s (24 k-points, light settings) to 3.4 min (192 k-points) on 4 vCPUs (Intel Xeon), summing to 9.0 min.", "PBEsol+U search for the lowest filling of the orbitals, 2 runs (10 atoms, 16 k-points, spin-polarised, light settings): 24 s to 1.9 min each on 4 vCPUs (Intel Xeon).", "PBEsol+U relaxation (10 atoms, 81 k-points, spin-polarised, 6 steps): 78 s on 16 vCPUs (Intel Xeon).", "PBEsol+U single point with band energies, 2 runs (10 atoms, 189 k-points, spin-polarised): 27 s (bands at 32 k-points) and 40 s (bands at 142 k-points) on 16 vCPUs (Intel Xeon).", "PBEsol+U DFPT permittivity and Born charges with their ground state (10 atoms, 189 k-points, 320-point k-mesh for the field's response in a reduced basis, 640-point k-mesh for the sum of the electric susceptibility, spin-polarised): 6.9 min on 16 vCPUs (AMD EPYC).", "phono3py and FourPhonon, phonon Boltzmann transport with three-phonon scattering and randomly sampled four-phonon processes, after a fit of force constants to given forces (10 atoms, 1,050 three-phonon q-points): 6.0 min on 16 vCPUs (AMD EPYC).", "Together these used 566 vCPU-hours."]}}